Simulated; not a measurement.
{"formula": "LiCrO2", "space_group": "R-3m", "property": "phonon spectrum", "method": {"name": "harmonic phonons by finite displacements in r²SCAN+U", "program": "The DFT code for the forces and phonopy 4.13 for the interpolation, with our own scripts for the force constants and sums", "known_error": "In our tests of r²SCAN on magnetic insulators, mostly with a U, the highest optical frequency at Γ, without any longitudinal shift, was typically 1% from the measured one and at worst 35% (17 crystals), and the entropy, which lacks the spins' part, up to 22% too low (4)."}, "notes": ["The force constants are from frozen waves at 10 distinct wavevectors, on a superlattice that is at least 11 Å across.", "In its magnetic state the force constants repeat in a cell 2 times the primitive one, in which modes are counted.", "The LO–TO splitting is from Born charges and ε∞ found by perturbation theory with PBEsol+U, on the crystal as relaxed in PBEsol+U, with a U of 2.8 eV on Cr, so the longitudinal modes and the highest frequency are less sure than the rest.", "The modes are counted in a larger cell than the crystal's primitive one, and each wave holds several of the crystal's own. So Γ, the zone's boundary and a wave that doubles the cell are here the larger cell's, and no frequency counts as the crystal's value at one of those.", "The sums over the modes are given whether or not the crystal survives to each temperature, and leave out anharmonicity, thermal expansion and the spins' part.", "An instability between the calculated wavevectors could be missed, as could a weak one to a uniform strain.", "The Debye temperature is that of a Debye spectrum with the same mean frequency, and can lie far from the usual one, which rests on the sound waves.", "The dispersion's lines are in the reciprocal axes of the conventional cell, and run from Γ up to the wave that doubles the cell in which modes are counted, so each point also has the modes that are folded onto it. A point with * is interpolated, which is least sure for the lowest branches, and can make a real mode imaginary. At ζ = 0 the longitudinal modes have their shift for that direction. The moments make some equivalent directions unlike. Each line is only one of those, and its indices don't say which.", "Wavevectors q are in the reciprocal axes of the conventional cell.", "The remaining notes are on the crystal's structure and ground state.", "In our tests on oxides, the gap in r²SCAN with a U missed measured ones by 0.5 eV on average, and was about as often too wide as too narrow.", "r²SCAN+U can choose the wrong magnetic order, or give one to a crystal that really has none."], "caution": "The crystal's structure or ground state is in some doubt; see the notes after the results.", "structure": {"cell": {"a": 2.9, "c": 14.382}, "sites": [["Li", "3a", 0, 0, 0], ["Cr", "3b", 0, 0, 0.5], ["O", "6c", 0, 0, 0.2424]], "relaxed_in": "r²SCAN+U (U = 1 eV on Cr)", "starting_structure": "a measured one from the Crystallography Open Database"}, "values": {"has_imaginary_modes": false, "highest_frequency_cm-1": 691, "dispersion_in_the_larger_cell_cm-1": {"(ζ, 0, 0)": {"ζ = 0": [0, 0, 0, 222, 229, 247, 262, 275, 332, 378, 393, 412, 430, 447, 453, 456, 467, 472, 507, 589, 590, 598, 602, 689], "ζ = 3/8*": [216, 225, 235, 256, 269, 280, 335, 343, 367, 371, 382, 394, 448, 452, 466, 469, 473, 480, 499, 529, 533, 543, 593, 642], "ζ = 3/4": [172, 179, 229, 235, 257, 282, 318, 320, 348, 360, 381, 384, 444, 451, 460, 463, 471, 501, 507, 517, 528, 600, 611, 634], "ζ = 9/8*": [102, 142, 166, 220, 238, 258, 276, 285, 350, 360, 389, 420, 448, 450, 460, 465, 470, 482, 517, 530, 537, 594, 629, 673], "ζ = 3/2": [229, 229, 235, 235, 268, 269, 325, 325, 381, 382, 400, 400, 437, 437, 447, 447, 469, 469, 503, 503, 585, 585, 603, 603]}, "(ζ, ζ, 0)": {"ζ = 0": [0, 0, 0, 227, 229, 247, 259, 275, 332, 378, 393, 412, 428, 447, 453, 456, 470, 472, 507, 589, 590, 598, 603, 688], "ζ = 1/6*": [165, 172, 200, 215, 252, 269, 291, 292, 326, 326, 382, 393, 456, 456, 462, 467, 474, 478, 509, 524, 551, 582, 640, 662], "ζ = 1/4": [172, 179, 229, 235, 257, 282, 318, 320, 348, 360, 381, 384, 444, 451, 460, 463, 471, 501, 507, 517, 528, 600, 611, 634], "ζ = 1/3*": [174, 217, 242, 246, 274, 314, 329, 331, 355, 362, 381, 388, 432, 459, 461, 472, 486, 491, 508, 512, 525, 584, 584, 637], "ζ = 1/2": [229, 229, 236, 236, 269, 269, 325, 325, 382, 382, 400, 400, 437, 437, 447, 447, 469, 469, 503, 503, 586, 586, 603, 603]}, "(0, 0, ζ)": {"ζ = 0": [0, 0, 0, 220, 229, 231, 247, 275, 332, 378, 412, 427, 445, 453, 456, 465, 472, 472, 507, 566, 589, 590, 603, 682], "ζ = 3/8*": [32, 32, 63, 218, 229, 235, 248, 274, 337, 376, 410, 433, 446, 451, 455, 467, 471, 473, 509, 540, 580, 606, 612, 682], "ζ = 3/4*": [59, 60, 119, 214, 224, 248, 250, 270, 348, 372, 405, 445, 447, 450, 456, 468, 470, 475, 507, 513, 563, 605, 638, 681], "ζ = 9/8*": [79, 80, 160, 210, 220, 254, 262, 266, 358, 372, 397, 447, 449, 453, 465, 467, 470, 479, 482, 511, 553, 599, 656, 680], "ζ = 3/2": [86, 87, 176, 208, 218, 257, 262, 268, 359, 382, 387, 446, 450, 455, 463, 470, 471, 472, 489, 500, 554, 594, 663, 679]}}, "density_of_states": {"bin_width_cm-1": 40, "percent_of_modes": [0, 0, 1, 2, 4, 8, 9, 7, 8, 11, 2, 20, 10, 6, 5, 4, 3, 0]}, "mean_frequency_cm-1": 401, "mean_frequency_by_element_cm-1": {"Li": 337, "Cr": 326, "O": 471}, "debye_temperature_of_the_mean_frequency_K": 770, "widest_gap_cm-1": 0, "zero_point_energy_meV_per_atom": 74.6, "vibrational_free_energy_meV_per_atom": {"50 K": 75, "100 K": 74, "200 K": 69, "298 K": 58, "600 K": -11, "1000 K": -157}, "vibrational_entropy_J_per_K_mol_atoms": {"50 K": 0.2, "100 K": 1.8, "200 K": 7.8, "298 K": 14.1, "600 K": 28.8, "1000 K": 40.8}, "isochoric_heat_capacity_J_per_K_mol_atoms": {"50 K": 0.8, "100 K": 4.5, "200 K": 13.3, "298 K": 18.2, "600 K": 22.9, "1000 K": 24.2}, "isochoric_specific_heat_at_298_K_J_per_g_K": 0.801, "mean_on_site_force_constant_N_per_m": {"Li": 50, "Cr": 387, "O": 222}, "rms_displacement_along_one_axis_at_298_K_Å": {"Li": 0.115, "Cr": 0.055, "O": 0.066}, "rms_displacement_along_one_axis_at_0_K_Å": {"Li": 0.088, "Cr": 0.035, "O": 0.05}, "rms_displacement_by_axis_at_298_K_Å": {"Li": {"c": 0.101, "perpendicular to c": 0.122}, "Cr": {"c": 0.06, "perpendicular to c": 0.052}, "O": {"c": 0.068, "perpendicular to c": 0.065}}}, "ground_state": {"method": "r²SCAN+U", "program": "dft", "energy_above_hull_meV_per_atom": 0, "magnetic_order": "antiferromagnetic"}, "notes_on_the_results": {"notes": ["At Γ the optical modes are at 220, 229, 231, 247, 275, 332, 378, 393, 412, 427, 447, 453, 456, 465, 472, 472, 507, 589, 590, 598 and 603 cm⁻¹. That is without the field of a longitudinal wave, with which the highest is 690 cm⁻¹.", "On the zone's boundary, where a wave doubles the cell, the lowest mode at each point is 86 cm⁻¹ at q = (0, 0, 3/2), 146 cm⁻¹ at q = (0, 1/4, 1/2), 171 cm⁻¹ at q = (1/4, 0, 1), 219 cm⁻¹ at q = (1/4, 1/4, 3/2), 227 cm⁻¹ at q = (1/4, 1/4, 0), 229 cm⁻¹ at q = (0, 1/2, 1) and 243 cm⁻¹ at q = (1/2, 0, 1/2). The softest has 64% of its kinetic energy on Cr and 36% on O, and moves the atoms mostly perpendicular to c.", "The spectrum has no gap wider than 6 cm⁻¹.", "The forces are those of its calculated antiferromagnetic order at 0 K.", "The remaining notes are on the crystal's structure and ground state.", "A non-collinear magnetic order, of which none was calculated, is likely to be lower.", "In its magnetic order, a distortion strains the crystal by up to 0.3% and shifts atoms by up to 0.02 Å, which is averaged out in the structure that is given."]}, "run_times": {"this_property": ["r²SCAN+U single point, 83 runs (spin-polarised): from 8 s (16 atoms, 128 k-points) to 64 s (64 atoms, 32 k-points) on 16 vCPUs, summing to 38 min.", "PBEsol+U single point (16 atoms, 60 k-points, spin-polarised): 7 s on 4 vCPUs (AMD EPYC).", "PBEsol+U single point (16 atoms, 300 k-points, spin-polarised): 10 s on 16 vCPUs (AMD EPYC).", "PBEsol+U relaxation (16 atoms, 60 k-points, spin-polarised, 7 steps): 11 s on 16 vCPUs (AMD EPYC).", "PBEsol+U single point with band energies, 3 runs (16 atoms, 300 k-points, spin-polarised): from 10 s (bands at 36 k-points) to 14 s (bands at 122 k-points) on 16 vCPUs (AMD EPYC), summing to 34 s.", "PBEsol+U DFPT permittivity and Born charges with their ground state (16 atoms, 60 k-points, further k-points of its own for the field's response, spin-polarised): 16 s on 16 vCPUs (AMD EPYC).", "phonopy, phonon spectrum and thermal properties from given force constants (8 atoms): 3 s on 4 vCPUs (Intel Xeon).", "phonopy, phonon density of states from given force constants (8 atoms): 2 s on 4 vCPUs (Intel Xeon).", "phonopy, phonon dispersion from given force constants (8 atoms): 1 s on 4 vCPUs (Intel Xeon).", "Together these used 10 vCPU-hours."]}}